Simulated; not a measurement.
{"formula": "Ti4Ni2As3", "space_group": "Amm2", "property": "Bader charges", "method": {"name": "r²SCAN, with Bader's analysis of the density", "program": "our DFT code", "known_error": "In our tests on over 100 crystals, our DFT code's and VASP's mean charges of an element differed by 0.01 e in the median, and by about 0.3 e at most, in perchlorates, where our DFT code's match a calculation with all the electrons."}, "notes": ["Sites are numbered by element in the order of the structure's list, and are given only where an element's atoms differ by 0.05 e or more.", "A Bader charge is not an oxidation state: in a salt it's usually smaller, and in an alloy it also counts how the atoms share the space.", "Our own script averages the atoms' charges, and gives any maximum of the density on a bond between two like atoms of a non-metal or metalloid to those atoms.", "Electrons between the atoms, as in an electride, count as an atom's unless the density has a maximum there."], "values": {"mean_charges_e": {"Ti": 1.2, "Ni": -0.28, "As": -1.41}, "charges_of_unlike_sites_e": {"Ti1": 1.22, "Ti2": 1.02, "Ti3": 1.27, "As1": -1.18, "As2": -1.52}, "mean_basin_volumes_Å3": {"Ti": 10.9, "Ni": 13.1, "As": 19.8}}, "structure": {"cell": {"a": 3.554, "b": 11.186, "c": 6.508}, "sites": [["Ti", "2a", 0, 0, 0], ["Ti", "2b", 0.5, 0, 0.3401], ["Ti", "4d", 0, 0.2026, 0.3781], ["Ni", "4e", 0.5, 0.1304, 0.7108], ["As", "2a", 0, 0, 0.6112], ["As", "4e", 0.5, 0.1688, 0.0772]], "relaxed_in": "r²SCAN", "starting_structure": "a calculated one, made by putting other elements into a structure from the Materials Project or the Crystallography Open Database and relaxing it with the learned potential PET-OMat"}, "ground_state": {"method": "r²SCAN", "program": "our DFT code", "energy_above_hull_meV_per_atom": 23, "magnetic_order": "none"}, "run_times": {"this_property": ["Our DFT code, r²SCAN single point with Bader charges (9 atoms, 720 k-points): 76 s on 4 vCPUs (AMD EPYC)."]}}